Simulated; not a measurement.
{"formula": "Y7SiSe5", "space_group": "Cmcm", "property": "electric field gradients and quadrupole couplings", "method": {"name": "r²SCAN", "program": "dft", "known_error": "In our tests on 74 crystals, 83 quadrupole couplings of various elements lay typically 10% from the measured ones, and within 25% four times in five, though small ones can be far off."}, "notes": ["The gradients are for atoms at rest. Vzz is the tensor's principal value of largest size. A site's number counts its element's sites in the structure's order."], "caution": "Some of these results are doubtful; see the notes after them.", "structure": {"cell": {"a": 4.044, "b": 13.269, "c": 23.954}, "sites": [["Y", "4c", 0, 0.4618, 0.25], ["Y", "8f", 0, 0.0969, 0.6214], ["Y", "8f", 0, 0.1934, 0.1817], ["Y", "8f", 0, 0.3614, 0.5381], ["Si", "4c", 0, 0.8078, 0.25], ["Se", "4a", 0, 0, 0], ["Se", "8f", 0, 0.2769, 0.0719], ["Se", "8f", 0, 0.4493, 0.6437]], "relaxed_in": "r²SCAN", "starting_structure": "a calculated one from the Alexandria database"}, "values": {"sites": {"Y1": {"Vzz_1e21_V_per_m2": -1.96, "asymmetry": 0.81}, "Y2": {"Vzz_1e21_V_per_m2": 2.82, "asymmetry": 0.17}, "Y3": {"Vzz_1e21_V_per_m2": 3.09, "asymmetry": 0.65}, "Y4": {"Vzz_1e21_V_per_m2": -1.42, "asymmetry": 0.14}, "Si": {"Vzz_1e21_V_per_m2": 2.81, "asymmetry": 0.95}, "Se1": {"Vzz_1e21_V_per_m2": 3.06, "asymmetry": 0.0, "Vzz_axis": "towards a neighbouring Y"}, "Se2": {"Vzz_1e21_V_per_m2": -1.56, "asymmetry": 0.77, "Vzz_axis": "at 60° to its shortest bond (to Y)"}, "Se3": {"Vzz_1e21_V_per_m2": -2.96, "asymmetry": 0.05, "Vzz_axis": "along c"}}}, "ground_state": {"method": "r²SCAN", "program": "dft", "energy_above_hull_meV_per_atom": 59, "magnetic_order": "none"}, "notes_on_the_results": {"notes": ["At Se1, a coarser mesh of k-points changes the gradient by 6%.", "By Löwdin's projections, Se1's p orbital along the axis of Vzz holds 1.59 electrons, and the two across it 1.58 each on average; Se2's p orbital along the axis of Vzz holds 1.57 electrons, and the two across it 1.55 each on average; Se3's p orbital along the axis of Vzz holds 1.56 electrons, and the two across it 1.55 each on average. These counts move charge from anions to cations, so they compare only between sites with like neighbours, and to about 0.03 electron. In our tests an imbalance of under 0.2 electron followed the gradient poorly.", "At Y1, Y2, Y3, Y4 and Si, a coarser mesh of k-points may change the gradient by up to a quarter, or by 0.04 × 10²¹ V/m² where it is small.", "Where the asymmetry is near 1, Vzz's sign and axis say little."]}, "run_times": {"this_property": ["r²SCAN single point with electric field gradients, 2 runs (26 atoms): 24 s (80 k-points) and 43 s (216 k-points) on 16 vCPUs (Intel Xeon).", "r²SCAN single point (26 atoms, 160 k-points): 45 s on 16 vCPUs (AMD EPYC).", "Together these used 30 vCPU-minutes."]}}